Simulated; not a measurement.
{"formula": "La2NiPdP2", "space_group": "P-6m2", "property": "plasma frequency and Fermi velocity", "method": {"name": "r²SCAN", "program": "The DFT code and BoltzTraP2 26.3.1", "known_error": "In our tests on 28 metals, its plasma frequencies missed the measured ones by 13% in the median and were mostly too high, most of all in the magnets Fe and FeSn, at 1.7 and 2.6 times the measured."}, "notes": ["BoltzTraP2 interpolated the bands from 150 irreducible k-points. The sums over the Fermi surface are at 300 K, without spin–orbit coupling. The plasma frequency is Drude's, unscreened. All electrons are taken to have one mean free path λ, which isn't calculated. Correlations that make electrons heavier are left out."], "values": {"plasma_frequency_eV": 2.58, "rms_fermi_velocity_1e5_m_per_s": 4.45, "resistivity_times_mean_free_path_1e-16_ohm_m2": 34.7, "lowest_plasma_frequency_eV": 1.37, "highest_plasma_frequency_eV": 3.01, "resistivity_times_mean_free_path_along_best_axis_1e-16_ohm_m2": 26.7, "resistivity_times_mean_free_path_along_worst_axis_1e-16_ohm_m2": 85.7}, "structure": {"cell": {"a": 4.148, "c": 8.142}, "sites": [["La", "2g", 0, 0, 0.2443], ["Ni", "1c", "1/3", "2/3", 0], ["Pd", "1f", "2/3", "1/3", 0.5], ["P", "1d", "1/3", "2/3", 0.5], ["P", "1e", "2/3", "1/3", 0]], "relaxed_in": "r²SCAN", "starting_structure": "a calculated one from the Open Quantum Materials Database"}, "ground_state": {"method": "r²SCAN", "program": "dft", "energy_above_hull_meV_per_atom": 26, "magnetic_order": "none"}, "notes_on_the_results": {"notes": ["The plasma frequency is 3.01 eV in the ab plane and 1.37 along c, with a root mean square of 2.58. On their own k-mesh, these sums have 0.26 states per eV and atom at the Fermi level.", "The resistivity times λ is 26.7 × 10⁻¹⁶ Ω m² in the ab plane and 85.7 along c, with a harmonic mean of 34.7."]}, "run_times": {"this_property": ["r²SCAN single point with band energies, 2 runs (6 atoms, 500 k-points): 12 s (bands at 64 k-points) and 23 s (bands at 150 k-points) on 4 vCPUs (AMD EPYC).", "r²SCAN single point with band energies (6 atoms, 500 k-points, bands at 320 k-points): 10 s on 16 vCPUs (AMD EPYC).", "BoltzTraP2, band interpolation and Boltzmann transport, 2 runs (6 atoms, 6 bands): 4 s (64 irreducible k-points) and 4 s (150 irreducible k-points) on 4 vCPUs (AMD EPYC).", "Together these used 5.5 vCPU-minutes."]}}